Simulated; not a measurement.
{"formula": "Sr2Cu2TeSeF2", "space_group": "P4mm", "property": "relaxed structure and formation energy", "method": {"name": "r²SCAN", "program": "dft", "known_error": "On compounds other than oxides and halides in our tests, it missed measured formation enthalpies by 0.06 eV per atom and volumes by 1.6% on average. Its competing phases and elements may have used any of our builds. Put on one zero, their energies agreed within 0.13 meV per atom in nine of ten, but about one magnetic run in fifty ended in another state."}, "notes": ["A learned potential took the relaxation's first steps, and DFT finished it. No distortion of lower symmetry was looked for, except any that an order of spins or orbitals brings, so the crystal may be unstable against one.", "The values with spin–orbit coupling rest on a further run, with no atom moved. All the others leave it out.", "The hull is built from a list of measured and predicted phases of these elements, in the same method. Most of those were relaxed by a learned potential and then loosely by DFT, which in a few left the potential's cell as it was.", "In our tests the cohesive energies of 22 transition metals missed by 0.4 eV per atom on average, and a compound carries its elements' errors in proportion.", "A label such as Sr1 counts that element's sites, in the structure's order.", "Our list of phases has no other structure of this formula, so none was compared.", "r²SCAN puts Cu's and Ag's filled d levels too high, so such a compound's gap is typically 0.6 to 1.1 eV too narrow, and can close.", "With spin–orbit coupling a gap in r²SCAN is usually too narrow, so it needn't be nearer the real one than the gap without."], "caution": "Some of these results are doubtful; see the notes after them.", "values": {"formation_energy_eV_per_atom": -2.181, "energy_above_hull_meV_per_atom": 31, "cohesive_energy_eV_per_atom": 4.42, "band_gap_eV": 1.68, "gap_is_direct": true, "least_direct_gap_eV": 1.68, "density_g_per_cm3": 5.85, "volume_Å3_per_atom": 19.42, "magnetic_order": "none", "formation_energy_with_spin_orbit_eV_per_atom": -2.177, "band_gap_with_spin_orbit_eV": 1.57, "least_direct_gap_with_spin_orbit_eV": 1.57, "dimensions_of_bonding": 3, "is_polar": true, "nearest_neighbours_Å": {"Sr–F": 2.48, "Cu–Se": 2.53, "Cu–Te": 2.65}, "neighbours": {"Sr1": "4 F at 2.50 Å and 4 Se at 3.27 Å", "Sr2": "4 F at 2.48 Å and 4 Te at 3.40 Å [SrF₄Te₄ square antiprism]", "Cu": "2 Se at 2.53 Å, 2 Te at 2.65 Å and 4 Cu at 2.93 Å [CuSe₂Te₂ tetrahedron, angles 103 to 111°]", "Te": "4 Cu at 2.65 Å and 4 Sr at 3.40 Å", "Se": "4 Cu at 2.53 Å and 4 Sr at 3.27 Å", "F": "4 Sr (2 at 2.48 and 2 at 2.50 Å)"}, "shortest_distances_of_other_pairs_Å": {"Sr–Cu": 3.57}, "lowest_mixture_of_other_formulas": [{"formula": "SrF2", "space_group": "Fm-3m", "share_of_atoms": 0.375, "formation_energy_eV_per_atom": -4.24, "structure_is_from": "the Materials Project"}, {"formula": "Cu7Te4", "space_group": "P-3m1", "share_of_atoms": 0.344, "formation_energy_eV_per_atom": -0.081, "structure_is_from": "OQMD"}, {"formula": "SrSe", "space_group": "Fm-3m", "share_of_atoms": 0.25, "formation_energy_eV_per_atom": -2.376, "structure_is_from": "the Materials Project"}, {"formula": "Cu", "share_of_atoms": 0.031}], "energy_above_that_mixture_meV_per_atom": 31}, "structure": {"cell": {"a": 4.143, "c": 9.048}, "sites": [["Sr", "1a", 0, 0, 0], ["Sr", "1b", 0.5, 0.5, 0.3057], ["Cu", "2c", 0.5, 0, 0.6789], ["Te", "1a", 0, 0, 0.4965], ["Se", "1b", 0.5, 0.5, 0.8386], ["F", "2c", 0.5, 0, 0.1547]], "relaxed_in": "r²SCAN", "before_relaxation": {"source": "a calculated one from the Open Quantum Materials Database", "space_group": "P4mm", "cell": {"a": 4.127, "c": 8.927}, "sites": [["Sr", "1a", 0, 0, 0], ["Sr", "1b", 0.5, 0.5, 0.3125], ["Cu", "2c", 0.5, 0, 0.6812], ["Te", "1a", 0, 0, 0.4956], ["Se", "1b", 0.5, 0.5, 0.8437], ["F", "2c", 0.5, 0, 0.1578]]}}, "notes_on_the_results": {"notes": ["In a separate calculation of its elastic constants at 0 K, a strain lowered the structure's energy, so it came out mechanically unstable. These values are for it undistorted.", "Through its 4 Se and 4 F, Sr1 shares faces with 4 Sr, edges with 4 Sr and 4 Cu, and corners with 4 Sr and 8 Cu. Through its 4 Te and 4 F, Sr2 shares faces with 4 Sr, edges with 4 Sr and 4 Cu, and corners with 4 Sr and 8 Cu. Through its 2 Te and 2 Se, Cu shares edges with 4 Sr and 4 Cu, and corners with 8 Sr and 4 Cu (Cu–Te/Se–Cu 103 to 110°).", "The formation energy is relative to fcc Sr (ferromagnetic in r²SCAN, unlike the real metal; the moments lower that metal by about 8 meV per Sr atom), fcc Cu, trigonal Te, trigonal Se and F₂ molecules.", "No moments survive from a start with parallel spins.", "The band gap is direct, at Γ."]}, "run_times": {"relaxation_and_ground_state": ["The learned potential PET-MAD, first guess at the structure, which DFT may not use (8 atoms): 12 s on 4 vCPUs (Intel Xeon).", "r²SCAN single point, 3 runs (8 atoms): from 7 s (75 k-points) to 25 s (256 k-points) on 4 vCPUs (AMD EPYC), summing to 42 s.", "r²SCAN relaxation (8 atoms, 64 k-points, 5 steps): 13 s on 4 vCPUs (AMD EPYC).", "r²SCAN single point with band energies, 2 runs (8 atoms, 64 k-points): 8 s (bands at 3 k-points) and 24 s (bands at 63 k-points) on 4 vCPUs (AMD EPYC).", "r²SCAN+SOC single point with band energies (8 atoms, 75 k-points, bands at 9 k-points): 33 s on 4 vCPUs (AMD EPYC).", "r²SCAN+SOC single point with band energies (8 atoms, 75 k-points, with a search for the band edges over many further k-points): 12 s on 16 vCPUs (AMD EPYC).", "Together these used 12 vCPU-minutes."]}}